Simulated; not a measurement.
{"formula": "MgMnTi(PO4)3", "space_group": "Cc", "property": "band gap and magnetic moments under pressure", "method": {"name": "r²SCAN+U (U = 1.7 eV on Mn and 1.4 eV on Ti), from cells of slightly less and more volume with the shape and atoms relaxed, at 0 K", "program": "dft", "known_error": "In our tests of r²SCAN on nine mostly stiff crystals without moments, the gap's dE/d ln V was on average 1.0 eV from the measured one and its dE/dP 7 meV per GPa, though a soft crystal's error per GPa can be many times that, and those tests say nothing of a magnet's slopes."}, "notes": ["The remaining notes are on the crystal's structure and ground state.", "In our tests on oxides, the gap in r²SCAN with a U missed measured ones by 0.5 eV on average, and was about as often too wide as too narrow.", "r²SCAN+U can choose the wrong magnetic order, or give one to a crystal that really has none.", "With a U, an order of the d orbitals can distort a crystal far more than it really does."], "caution": "Some of these results are doubtful; see the notes after them.", "structure": {"cell": {"a": 14.428, "b": 8.514, "c": 8.526, "beta": 124.41}, "sites": [["Mg", "4a", 0, 0.2475, 0], ["Mn", "4a", 0.1426, 0.2547, 0.8612], ["Ti", "4a", 0.3545, 0.2483, 0.6469], ["P", "4a", 0.0993, 0.399, 0.4526], ["P", "4a", 0.2462, 0.041, 0.2594], ["P", "4a", 0.3966, 0.3978, 0.0476], ["O", "4a", 0.0139, 0.3252, 0.2549], ["O", "4a", 0.083, 0.3487, 0.6028], ["O", "4a", 0.0831, 0.4201, 0.9356], ["O", "4a", 0.1525, 0.143, 0.1051], ["O", "4a", 0.1978, 0.0645, 0.8388], ["O", "4a", 0.2153, 0.3488, 0.4998], ["O", "4a", 0.2846, 0.3552, 0.0116], ["O", "4a", 0.3045, 0.0622, 0.6891], ["O", "4a", 0.3417, 0.1462, 0.4166], ["O", "4a", 0.4033, 0.3423, 0.8817], ["O", "4a", 0.4152, 0.4222, 0.5582], ["O", "4a", 0.4857, 0.3259, 0.2422]], "relaxed_in": "r²SCAN+U (U = 1.7 eV on Mn and 1.4 eV on Ti)", "starting_structure": "a calculated one from the Materials Project"}, "values": {"gap_slope_with_pressure_meV_per_GPa": 0.8, "gap_slope_with_log_volume_eV": -0.1, "least_direct_gap_slope_with_log_volume_eV": -0.08, "log_moment_slope_with_log_volume": 0.15, "hydrostatic_bulk_modulus_GPa": 131}, "ground_state": {"method": "r²SCAN+U", "program": "dft", "energy_above_hull_meV_per_atom": 24, "band_gap_eV": 1.16, "magnetic_order": "ferromagnetic"}, "notes_on_the_results": {"notes": ["With 2% less and more volume (steps of 0.02 in ln V), and the shape and atoms relaxed, in the same magnetic order, the pressure changes by +2.75 and −2.49 GPa, which is a bulk modulus of 131 GPa. Each 1% of volume changes a by 0.40%, b by 0.27% and c by 0.48%, and the angles too.", "The r²SCAN+U gap changes by +4 meV when squeezed and by 0 meV when stretched, so dE/d ln V is −0.10 eV and dE/dP is 0.8 meV per GPa. The two sides differ, so that slope is rough.", "The gap stays direct, so the least direct gap has nearly the same slope.", "The integral of the spin density's size, which is 0.23 μB per atom, changes by −0.29% when squeezed and by +0.32% when stretched, so d ln m/d ln V is 0.15. The net moment doesn't change.", "A slope of under 1 eV in the volume is within the method's error, so even its sign is unsure.", "The remaining notes are on the crystal's structure and ground state.", "The crystal's relaxation began in space group R3c with 36 atoms in the primitive cell, and didn't keep that symmetry.", "The gap depends on the magnetic order: on the k-points of the final runs in r²SCAN+U, an order with opposed spins at +4.3 meV per Mn has a gap about 0.4 eV wider than the given order's."]}, "run_times": {"this_property": ["r²SCAN+U relaxation in a fixed cell, 7 runs (36 atoms, 105 k-points, spin-polarised): from 78 s (1 step) to 4.3 min (8 steps) on 16 vCPUs (AMD EPYC), summing to 22 min.", "r²SCAN+U single point with band energies, 3 runs (36 atoms, 105 k-points, bands at 33 k-points, spin-polarised): 56 to 70 s each on 16 vCPUs (AMD EPYC), summing to 3.2 min.", "Together these used 6.8 vCPU-hours."]}}